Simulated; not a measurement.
{"property": "capture of carriers at a defect's level", "host": "wurtzite GaN", "formula": "GaN", "space_group": "P6_3mc", "defect": "Au on a site of Ga", "symbol": "Au_Ga", "level": "(0/-1)", "series": ["Capture at the levels of Au_Ga in wurtzite GaN", "Capture at the (0/-1) level of Au_Ga in wurtzite GaN, alone and with a neighbouring defect", "Capture at the (0/-1) level of defects on a site of Ga in wurtzite GaN", "Capture at the (0/-1) level of Au on a cation's site, in several hosts"], "method": "Every value is calculated by DFT, and not measured, in our plane-wave PAW DFT code. Each is under its method's name: the screened hybrid HSE06; DD-r²SCAN, which is r²SCAN with a share of 1/ε∞ = 0.184 of unscreened exact exchange; the middle-range hybrid HISS; or plain r²SCAN, whose gap is too narrow. The cell has 156 sites, on r²SCAN's lattice, with one mean-value k-point and smooth cutoffs centred on 480 eV (HSE06 and HISS) and 510 eV (DD-r²SCAN and r²SCAN). Each charge's start came from a search of many sites, shapes and spins in r²SCAN and HSE06. HSE06 relaxed those starts. To find two states that a downhill path joins, one charge's structure is then given the other charge and relaxed. Each method relaxed both states at those spins, and followed each along the line through the minima, with closed shells kept unpolarised. Lower electronic states were searched for at both minima's structures, and not at the other points. The points take a looser SCF tolerance than the default, which moved a test's energy by under 0.2 meV. Where the carrier leaves its orbital on the defect, the difference of the two curves is extended as a straight line. Levels have Kumagai and Oba's correction (Phys. Rev. B 89, 195205), and count from that method's own band edges. The ions beyond the cell are added, as a second vibration that a point charge displaces, to the relaxation energies, Huang–Rhys factors, light, barriers and cross-sections. Cross-sections follow Alkauskas, Yan and Van de Walle (Phys. Rev. B 90, 075202), on each method's anharmonic curves. All take HSE06's electron–phonon coupling with the bands within 26 meV of the edge, uncorrected for the cell's charge, and a point charge's Sommerfeld factor at HSE06's harmonic mean mass. That analysis is by our own code. There is no spin–orbit coupling, dispersion term, vibrational entropy or narrowing of the gap by vibrations.", "lab_check": {"result": "This kind missed most of the marks that were set before it was compared with measurements. Only its levels passed. The figures are HSE06's, mostly for Si, Ge and GaN, and no gate oxide or silicon nitride was checked.", "levels": "Passed in HSE06 and DD-r²SCAN, and missed in the other two. 55 of 57 were found, and missed by 0.13 eV on average (10% of the gap), and by up to 0.67. DD-r²SCAN's missed by 0.13, HISS's by 0.18 and r²SCAN's by 0.28. Differences within a host missed by 0.14 eV, which is 90% of their mean size, though those over 0.2 eV had the right sign in 93% of pairs. The only three in oxides (Ga₂O₃ and ZnO) were all about 0.4 eV too shallow (34 to 71% of their depth). HSE06's gaps of GaN and AlN are 8% too narrow, and the other hybrids' 5 to 16% too wide. Oxides' gaps may be further off.", "relaxation_energies": "Missed. 20 were too large by 0.17 eV on average (53% of the measured mean), as an offset and not a factor, and the other hybrids' were larger still. In GaN about 0.07 eV of that comes from how the measured ones are defined. Changes within a host were good to 28%, and those over 0.1 eV had the right sign in 96% of pairs. Ten phonon energies were 37% too low, largely as they leave out the ions beyond the cell.", "light": "Missed. All 16 energies were too low, by 0.45 eV on average (17%; DD-r²SCAN's missed by 12% and HISS's by 11%) and by up to 1.3 in ZnO, though changes over 0.2 eV within a host all had the right sign. Ten widths in GaN were within 11% on average, but their order was unreliable.", "cross_sections": "Missed badly. 30 of 44 got a value. The 16 that release under three times their relaxation energy were off by a median factor of 10, and by up to 10⁵. The other 14 were off by a median factor of about 6,000, and by up to 10¹⁰ or more, nearly all too low, as were all 7 at attractive centres.", "barriers": "Missed. The cross-sections' own had a value for only 11, which missed by 0.02 eV on average, or as much as their size. Of the 16 classical barriers on the curves, 8 were under 0.1 eV, and the rest were 0.12 to 2.3 eV. So a high barrier or a small cross-section here doesn't show that the real capture is slow."}, "known_error": "A random sample, of 69 levels of 25 defects, was repeated in HSE06 in a cell about twice as large, at one k-point. In gaps over 2 eV the levels moved by 0.3% of the gap on average, the relaxation energies by 1.5% of their mean and the barriers by 5% of theirs. In narrower gaps those were 1.3%, 7% and 27%, the last mostly in a few cases. Cross-sections typically moved under twofold, but at worst by over 10⁵ (in Ge). By the later, fuller set of those repeats, about one in nine distances between the minima, and one in seven Huang–Rhys factors, moved by 10% or more. Searching 26 crossings in all coordinates changed their barriers by about 20% of their mean, and lowered 5 by over 0.1 eV. In a small cell, VASP's HSE06 repeated 172 sums of the two relaxation energies to 0.3% of their mean in the wider gaps, and to 0.5% in the narrower. In one more it ended in another electronic state, and was 55% higher. A barrier that rests on an extended curve is rough. Searching 47 defects again, with three times the random moves, found a state that was over 0.1 eV lower at 5 of their 154 stable charges (3%), all in oxides.", "definitions": "Q is the mass-weighted distance along the straight line from the higher charge's minimum (x = 0) to the lower's (x = 1). A charge's relaxation energy is its energy at the other's structure above its own minimum. Its phonon energy is from the cell's curvature along Q about that minimum, and its Huang–Rhys factor counts the phonons in its relaxation. A barrier on the curves is the least classical energy at which the two states meet, with the carrier at its band's edge. Tunnelling or a crossing off the line can make a real activation energy far lower, and a repulsive centre's field adds to it. Marcus's is (released − λ)²/4λ, for the mean relaxation energy λ, where the two are within twofold. A capture is inverted if it releases more than the final charge's relaxation energy. Light's energies are vertical ones, between the level and that band's edge. They're given where they lie in the gap and both charges keep the carrier on the defect, and don't show that it glows. A width is at half height, for a Gaussian. It takes one vibration along the line for all those in the cell, and so is narrower than they would give wherever soft and stiff ones both take part. A cross-section is for direct capture by many phonons alone, into one final structure, and is the coefficient over √(3kT/m), with the density-of-states mass. It leaves out capture through excited or hydrogen-like states, other vibrations, Auger capture and light, so a real one can be far larger. The carrier is taken to be in its band, though many oxides trap holes by themselves. A host's atom between the sites, with an empty site beside it, has sometimes just swung aside by about 1 Å, with its bonds whole. A small v is a vacancy.", "band_gap_eV": {"HSE06": 3.21, "DD-r²SCAN": 3.69, "HISS": 4.06, "r²SCAN": 2.36}, "level_above_valence_band_eV": {"HSE06": 1.53, "DD-r²SCAN": 1.78, "HISS": 1.8, "r²SCAN": 1.14}, "distance_between_the_minima_u½Å": {"HSE06": 2.52, "DD-r²SCAN": 2.69, "HISS": 2.67, "r²SCAN": 2.49}, "longest_move_of_an_atom_Å": {"HSE06": 0.15, "DD-r²SCAN": 0.16, "HISS": 0.16, "r²SCAN": 0.15}, "part_of_each_relaxation_energy_from_ions_beyond_the_cell_eV": 0.14, "states": [{"charge": 0, "net_spin_μB": 2, "structure_in_HSE06": "One Au lies on a 4-fold site of Ga, with 4 N at 2.12 to 2.20 Å.", "relaxation_energy_eV": {"HSE06": 0.44, "DD-r²SCAN": 0.45, "HISS": 0.48, "r²SCAN": 0.4}, "phonon_energy_meV": {"HSE06": 20, "DD-r²SCAN": 19, "HISS": 20, "r²SCAN": 19}, "Huang_Rhys_factor": {"HSE06": 16.0, "DD-r²SCAN": 17.0, "HISS": 18.0, "r²SCAN": 15.0}}, {"charge": -1, "net_spin_μB": 1, "structure_in_HSE06": "One Au lies on a 4-fold site of Ga, with 4 N at 2.15 to 2.22 Å.", "relaxation_energy_eV": {"HSE06": 0.45, "DD-r²SCAN": 0.46, "HISS": 0.49, "r²SCAN": 0.41}, "phonon_energy_meV": {"HSE06": 21, "DD-r²SCAN": 20, "HISS": 21, "r²SCAN": 20}, "Huang_Rhys_factor": {"HSE06": 16.0, "DD-r²SCAN": 17.0, "HISS": 18.0, "r²SCAN": 15.0}}], "electron_capture": {"reaction": "Au_Ga(0) + e⁻ → Au_Ga(-1)", "centre": "neutral", "energy_released_eV": {"HSE06": 1.69, "DD-r²SCAN": 1.91, "HISS": 2.26, "r²SCAN": 1.22}, "barrier_rests_on_an_extended_curve_in": "HSE06, DD-r²SCAN, HISS and r²SCAN", "Marcus's_barrier_eV": {"HSE06": 0.86, "DD-r²SCAN": 1.18, "HISS": 1.62, "r²SCAN": 0.42}, "emitted_light_eV": {"HSE06": 1.24, "DD-r²SCAN": 1.45, "HISS": 1.77, "r²SCAN": 0.81}, "its_width_at_0_K_eV": {"HSE06": 0.32, "DD-r²SCAN": 0.32, "HISS": 0.33, "r²SCAN": 0.31}, "absorbed_light_that_frees_the_carrier_eV": {"HSE06": 2.13, "DD-r²SCAN": 2.36, "HISS": 2.74, "r²SCAN": 1.62}, "doubts_on_the_cross_section": "In HSE06 the capture releases over three times its relaxation energy, where one vibration gives far too little, and other routes usually take over.", "direct_multiphonon_cross_section_at_300_K_cm²": {"HSE06": 7.9e-22, "DD-r²SCAN": 7e-24, "HISS": "under 1e-24", "r²SCAN": 1.9e-18}, "in_HSE06": {"coupling_eV_per_u½Å": 0.027, "coupling_taken_at": "Au_Ga(-1)", "Sommerfeld_factor_at_300_K": 1.0, "coefficient_at_300_K_cm³_per_s": 2.1e-14, "cross_section_cm²": {"150 K": 1.4e-22, "450 K": 5.5e-21}, "its_activation_energy_near_300_K_eV": 0.1}}, "hole_capture": {"reaction": "Au_Ga(-1) + h⁺ → Au_Ga(0)", "centre": "attractive", "energy_released_eV": {"HSE06": 1.53, "DD-r²SCAN": 1.78, "HISS": 1.8, "r²SCAN": 1.14}, "barrier_rests_on_an_extended_curve_in": "HSE06, DD-r²SCAN, HISS and r²SCAN", "Marcus's_barrier_eV": {"HSE06": 0.65, "DD-r²SCAN": 0.97, "HISS": 0.89, "r²SCAN": 0.34}, "emitted_light_eV": {"HSE06": 1.08, "DD-r²SCAN": 1.33, "HISS": 1.32, "r²SCAN": 0.75}, "its_width_at_0_K_eV": {"HSE06": 0.31, "DD-r²SCAN": 0.31, "HISS": 0.31, "r²SCAN": 0.31}, "absorbed_light_that_frees_the_carrier_eV": {"HSE06": 1.98, "DD-r²SCAN": 2.24, "HISS": 2.29, "r²SCAN": 1.55}, "doubts_on_the_cross_section": "In HSE06 the capture releases over three times its relaxation energy, where one vibration gives far too little, and other routes usually take over. An attractive centre often captures much faster through its hydrogen-like states.", "direct_multiphonon_cross_section_at_300_K_cm²": {"HSE06": 1.7e-19, "DD-r²SCAN": 7.9e-22, "HISS": 1.1e-21, "r²SCAN": 9.1e-17}, "its_range_among_the_hybrids_in_decades": 2.3, "in_HSE06": {"coupling_eV_per_u½Å": 0.021, "coupling_taken_at": "Au_Ga(0)", "Sommerfeld_factor_at_300_K": 12.0, "coefficient_at_300_K_cm³_per_s": 1.7e-12, "cross_section_cm²": {"150 K": 6.7e-20, "450 K": 6.1e-19}, "its_activation_energy_near_300_K_eV": 0.06}}, "agreement_between_methods": {"the_level_lies": {"in the gap's lower half": "HSE06, DD-r²SCAN, HISS and r²SCAN"}, "the_lower_barrier_on_the_curves_is": {"the hole's": "HSE06, HISS and r²SCAN", "neither, within 0.05 eV or both too high": "DD-r²SCAN"}, "the_electron's_capture_is": {"inverted": "HSE06, DD-r²SCAN, HISS and r²SCAN"}, "the_hole's_capture_is": {"inverted": "HSE06, DD-r²SCAN, HISS and r²SCAN"}, "range_of_λ_among_the_hybrids_as_percent_of_its_mean": 8}, "atoms_in_HSE06": {"orbital_that_takes_the_carrier": "By Löwdin's projections at x = 0.5 and one k-point, which can make like atoms differ, it has 34% on N4 (mostly p), 28% on Au1 (mostly d), 10% on N2 (mostly p) and 8% on N1 (mostly p), and 3% on the half of the atoms that is furthest from the defect.", "columns": "atom | place at x = 0, in Å from the defect's middle | move to x = 1, in Å | moments at x = 0 and 1, in μB | Bader charges likewise", "nearest_atoms": ["Au1 | 0.00 0.00 0.00 | -0.12 -0.07 0.06 | 0.65 0.42 | 0.60 0.45", "N1 | -0.17 2.02 -0.62 | 0.06 0.02 -0.02 | 0.14 0.04 | -1.52 -1.58", "N2 | 1.66 -1.16 -0.61 | 0.05 0.04 -0.02 | 0.15 0.05 | -1.51 -1.58", "N3 | -0.11 -0.07 2.18 | -0.01 0.00 0.03 | 0.34 0.27 | -1.41 -1.44", "N4 | -1.83 -1.06 -0.61 | -0.11 -0.06 -0.02 | 0.37 0.06 | -1.40 -1.57", "Ga1 | 1.48 2.72 0.08 | 0.01 -0.01 -0.01 | 0.02 0.00 | 1.69 1.70", "Ga2 | 3.10 -0.09 0.08 | 0.00 0.02 -0.01 | 0.02 0.00 | 1.69 1.70", "Ga3 | -3.32 -0.05 0.08 | -0.01 -0.03 -0.01 | 0.01 0.00 | 1.70 1.70", "Ga4 | -1.70 -2.85 0.08 | -0.03 0.01 -0.01 | 0.01 0.00 | 1.70 1.70"]}, "curves_in_HSE06": {"columns": "x | Q in u½Å | the cell's energy in eV above its own minimum, of Au_Ga(0) | of Au_Ga(-1). Brackets mark a point that the curve leaves out, as one charge's electrons are changing their state there or before it, and a dash one that wasn't obtained.", "points": ["-2.91 | -7.34 | 2.605 | –", "-2.14 | -5.40 | 1.402 | –", "-1.40 | -3.54 | 0.600 | –", "-0.68 | -1.71 | 0.141 | (0.744)", "0.00 | 0.00 | 0.000 | 0.309", "0.25 | 0.63 | 0.019 | 0.181", "0.50 | 1.26 | 0.076 | 0.082", "0.75 | 1.89 | 0.170 | 0.021", "1.00 | 2.52 | 0.297 | 0.000", "1.65 | 4.16 | (0.666) | 0.146", "2.31 | 5.83 | – | 0.601", "3.00 | 7.57 | – | 1.392", "3.75 | 9.46 | – | 2.585"]}, "host_crystal": {"primitive_cell_Å": ["3.1839 0.0000 0.0000", "-1.5920 2.7574 0.0000", "0.0000 0.0000 5.1846"], "supercell_matrix": [[3, -1, 1], [-2, -3, 2], [1, -2, -2]], "nearest_image_Å": 12.6, "means_over_directions_in_r²SCAN": {"optical_permittivity": 5.43, "static_permittivity": 9.95, "mean_longitudinal_optical_phonon_meV": 91}, "masses_of_one_band_and_valley_in_HSE06": {"electron": {"density_of_states": 0.2, "harmonic_mean": 0.2}, "hole": {"density_of_states": 1.4, "harmonic_mean": 0.51}}}, "run_times": ["HSE06 relaxation and search for lower electronic states in our DFT code, 3 runs (156 atoms): 32 to 36 s each on one H200.", "HSE06 in our DFT code: both charges' relaxations, the points of both curves, and the searches for lower electronic states (156 atoms): 217 s on one H200.", "HSE06 relaxation of the perfect supercell, and band edges in the primitive cell, in our DFT code (156 atoms): 19 s on one H200.", "HSE06 electron–phonon couplings with the band edges in our DFT code (156 atoms): 162 s on one H200.", "DD-r²SCAN in our DFT code: both charges' relaxations, the points of both curves, and the searches for lower electronic states (156 atoms): 299 s on one H200.", "DD-r²SCAN relaxation of the perfect supercell, and band edges in the primitive cell, in our DFT code (156 atoms): 17 s on one H200.", "HISS in our DFT code: both charges' relaxations, the points of both curves, and the searches for lower electronic states (156 atoms): 291 s on one H200.", "HISS relaxation of the perfect supercell, and band edges in the primitive cell, in our DFT code (156 atoms): 28 s on one H200.", "r²SCAN in our DFT code: both charges' relaxations, the points of both curves, and the searches for lower electronic states (156 atoms): 778 s on 32 vCPUs (AMD EPYC).", "r²SCAN relaxation of the perfect supercell, and band edges in the primitive cell, in our DFT code (156 atoms): 12 s on one H200."]}